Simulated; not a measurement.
{"formula": "PdSe2", "space_group": "Pbca", "property": "the electronic and static permittivities, Born charges and optical vibrations at Γ", "method": {"name": "the dielectric response, starting from the crystal as relaxed in PBE0", "program": "our DFT code", "run_in": "PBE0", "by_quantity": ["birefringence: PBE0, of the electrons alone, at long wavelengths; in size", "refractive index: PBE0, of the electrons alone, at long wavelengths"], "in_general": "Perturbation theory gives the electronic permittivity and, except in most magnets, the Born charges. Where it can't take the ground state's functional, another stands in. Harmonic vibrations give the ions' part. Against measurements, r²SCAN's electronic permittivity was typically 5% off (HSE06's 2%), at worst 31% high or 66% low, and the top frequency 3%. Across 120 crystals, r²SCAN's static permittivity was typically 4% off below 20, and 21% above. Our DFT code gives the electrons' response and force constants. A repeat uses VASP. Our own scripts take slopes where runs give only forces or Berry phases, impose symmetry and sum rules, find the modes, and apply Gonze and Lee's formulas.", "caveats": ["Our DFT code calculated the response to a field and the vibrations at Γ by perturbation theory in PBE0, for the relaxed crystal. The force constants come from a coarser k-mesh than usual, and are corrected by the change that r²SCAN shows between the two. The field's k-mesh was a little too coarse. So the response is corrected by two thirds of the change that r²SCAN shows from that mesh to a converged one, since HSE06's electronic permittivity changed by about that share in our tests.", "Those differ slightly, which adds to the error of any difference between the runs, and can by itself fail a check."]}, "caution": "Some of these results are doubtful; see the notes after them.", "values": {"electronic_permittivity": 8.92, "static_permittivity": 9.6, "refractive_index": 2.987, "birefringence": 1.297, "lowest_optical_vibration_at_Γ_in_cm⁻¹": 11, "highest_vibration_at_Γ_without_the_longitudinal_shift_in_cm⁻¹": 286, "highest_vibration_at_Γ_with_the_longitudinal_shift_in_cm⁻¹": 286}, "structure": {"cell": {"a": 5.699, "b": 5.853, "c": 8.931}, "sites": [["Pd", "4a", 0, 0, 0], ["Se", "8c", 0.1096, 0.118, 0.418]], "relaxed_in": "PBE0", "starting_structure": "a measured one from the Crystallography Open Database"}, "notes_on_the_results": {"notes": ["Our DFT code calculated the response to a field and the vibrations at Γ by perturbation theory in PBE0, for the relaxed crystal. The force constants come from a coarser k-mesh than usual, and are corrected by the change that r²SCAN shows between the two. The field's k-mesh was a little too coarse. So the response is corrected by two thirds of the change that r²SCAN shows from that mesh to a converged one, since HSE06's electronic permittivity changed by about that share in our tests. Uncorrected, its mean is 8.75.", "Electronic permittivity ε∞, with the ions held: 10.99 along a, 11.44 along b and 4.35 along c, with a mean of 8.92. Well below the gap and above the vibrations, the mean gives a refractive index of 2.987, and the birefringence is 1.297. Light that passes straight through the layers has indices of 3.315 and 3.382, which differ by 0.066.", "Born charges in e, as means over directions: Pd −0.38 (principal values −0.75, −0.47 and +0.07), Se +0.19 (principal values −0.58, −0.02 and +1.17).", "Static permittivity, with the ions free and the cell held: 11.9 along a, 12.4 along b and 4.38 along c, with a mean of 9.57. For a field straight across the layers it is 4.38. Of the 0.65 that the ions add to the mean, 0.28 comes from the vibration at 124 cm⁻¹ (kinetic energy 64% Se and 36% Pd), 0.16 from that at 139 cm⁻¹ (57% Se and 43% Pd) and 0.12 from that at 102 cm⁻¹ (97% Se). The polar vibrations' mean frequency, weighted by what each adds and taken over inverse squares, is 126 cm⁻¹. That leaves out those under 102 cm⁻¹, which together add only 0.02.", "Optical vibrations at Γ, without the longitudinal shift, run from 11 to 286 cm⁻¹, and number 33. The lowest one's kinetic energy is 59% Se and 41% Pd, and the highest one's 100% Se. With the field that a long polar wave brings, the polar vibrations reach 267 cm⁻¹ at most, so the highest frequency is still the 286 of one that isn't polar.", "The lowest frequency is too near zero to tell whether the crystal would distort, since for such a vibration a real one under 20 cm⁻¹ can't be told from an imaginary one."], "on_the_method": {"caveats": ["The lowest frequency is too near zero to tell whether the crystal would distort, since for such a vibration a real one under 20 cm⁻¹ can't be told from an imaginary one."]}}, "run_times": {"this_calculation": ["Our DFT code, PBE0 DFPT Γ-point phonons with their ground state (12 atoms, 18 k-points): 11 min on 16 vCPUs (AMD EPYC).", "Our DFT code, r²SCAN DFPT Γ-point phonons with their ground state, 2 runs (12 atoms): 13 s (18 k-points) and 47 s (72 k-points) on 16 vCPUs.", "Our DFT code, PBE0 single point (12 atoms, 36 k-points): 18 s on 16 vCPUs (AMD EPYC).", "Our DFT code, PBE0 DFPT permittivity and Born charges with their ground state (12 atoms, 36 k-points): 13 min on 32 vCPUs (Intel Xeon).", "Our DFT code, r²SCAN DFPT permittivity and Born charges with their ground state (12 atoms, 36 k-points): 2.5 min on 16 vCPUs (Intel Xeon).", "Our DFT code, r²SCAN DFPT permittivity and Born charges with their ground state (12 atoms, 72 k-points, 72-point k-mesh for the density and further k-points of its own for the field's response): 52 s on 16 vCPUs (Intel Xeon).", "Together these used 11 vCPU-hours."]}}